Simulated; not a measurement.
{"formula": "YSb", "space_group": "Fm-3m", "property": "the elastic constants, and the bulk, shear and Young's moduli", "method": {"name": "small strains, starting from the crystal as relaxed in MS2", "program": "VASP 6.6.1", "run_in": "MS2", "as_run": ["VASP strained the relaxed crystal, in MS2."], "in_general": "The cell is strained slightly along each independent direction, its atoms are relaxed, and the elastic constants are read from the stresses, in the ground state's own method and magnetic order. The moduli are Hill's means for a dense polycrystal at 0 K. They say how a perfect crystal gives at first, and nothing of when it yields or breaks. Our DFT code, VASP or ABINIT gives the forces and stresses, and our own scripts fit the constants to them. Outside our DFT code they also relax the atoms, and they correct VASP's stress for its cutoff."}, "notes": ["VASP strained the relaxed crystal, in MS2."], "structure": {"cell": {"a": 6.174}, "sites": [["Y", "4a", 0, 0, 0], ["Sb", "4b", 0.5, 0.5, 0.5]], "relaxed_in": "MS2", "starting_structure": "a measured one from the Crystallography Open Database"}, "values": {"bulk_modulus_in_GPa": 62, "shear_modulus_in_GPa": 37, "Young's_modulus_in_GPa": 92}, "notes_on_the_results": {"notes": ["Elastic constants in GPa (atoms relaxed under strains of about 2%): C₁₁ = 156, C₁₂ = 14.6, C₄₄ = 23.3.", "A polycrystal, by Hill's mean: bulk modulus 61.6 GPa, shear modulus 37.0 GPa, Young's modulus 92.5 GPa, Poisson's ratio 0.25."]}, "run_times": {"this_calculation": ["The learned potential PET-OMat, finite-difference Hessian to precondition DFT's relaxation, 2 runs (2 atoms): 1 s each on 4 vCPUs (AMD EPYC).", "VASP, MS2 relaxation in a fixed cell for the elastic constants, 2 runs (2 atoms, 19×19×19 k-mesh, 1 step): 4.0 to 5.1 min each on 16 vCPUs (Intel Xeon).", "Together these used 2.4 vCPU-hours."]}}